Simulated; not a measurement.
{"formula": "Cu2VO4(OH)", "space_group": "P2_12_12_1", "property": "relaxed structure and formation energy", "method": {"name": "r²SCAN", "program": "dft", "known_error": "On oxides and halides in our tests, it missed measured formation enthalpies by 0.07 eV per atom and volumes by 1% on average. Its competing phases and elements may have used any of our builds. Put on one zero, their energies agreed within 0.13 meV per atom in nine of ten, but about one magnetic run in fifty ended in another state."}, "notes": ["The hull is built from a list of measured and predicted phases of these elements, in the same method. Most of those were relaxed by a learned potential and then loosely by DFT, which in a few left the potential's cell as it was.", "In our tests the cohesive energies of 22 transition metals missed by 0.4 eV per atom on average, and a compound carries its elements' errors in proportion.", "A label such as Cu1 counts that element's sites, in the structure's order.", "The formation energy is relative to fcc Cu, bcc V, O₂ molecules and H₂ molecules.", "Our list of phases has no other structure of this formula, so none was compared.", "r²SCAN can choose the wrong magnetic order, or give one to a crystal that really has none."], "caution": "Some of these results are doubtful; see the notes after them.", "values": {"formation_energy_eV_per_atom": -1.501, "energy_above_hull_meV_per_atom": 0, "cohesive_energy_eV_per_atom": 4.72, "band_gap_eV": 0.94, "gap_is_direct": true, "least_direct_gap_eV": 0.94, "density_g_per_cm3": 4.45, "volume_Å3_per_atom": 10.74, "magnetic_order": "antiferromagnetic", "kind_of_order_is_decided_in_this_method": true, "net_moment_μB_per_formula_unit": 0.0, "dimensions_of_bonding": 3, "is_polar": false, "nearest_neighbours_Å": {"O–H": 0.97, "V–O": 1.66, "Cu–O": 1.87}, "neighbours": {"Cu1": "6 O at 1.93 to 2.37 Å [CuO₆ octahedron, uneven bonds, angles 78 to 98°]", "Cu2": "5 O (4 at 1.91 to 1.98 and 1 at 2.22 Å) [CuO₅ square pyramid; 1 more O at 2.82 Å]", "Cu3": "5 O (4 at 1.87 to 2.00 and 1 at 2.53 Å) [distorted CuO₅ trigonal bipyramid; 1 more O at 2.99 Å]", "Cu4": "6 O (4 at 1.90 to 2.04 and 2 at 2.35 to 2.61 Å) [CuO₆ octahedron, uneven bonds, angles 77 to 107°]", "V1 and V2": "4 O at 1.66 to 1.77 Å [VO₄ tetrahedron]", "O1 and O3": "1 V at 1.77 Å and 3 Cu (2 at 1.98 to 2.04 and 1 at 2.53 to 2.61 Å)", "O2": "1 V at 1.77 Å and 2 Cu at 1.97 and 2.02 Å", "O4 and O10": "1 V at 1.71 to 1.72 Å and 2 Cu (1 at 1.90 to 1.93 and 1 at 2.35 to 2.37 Å)", "O5": "1 V at 1.67 Å and 2 Cu at 2.20 and 2.22 Å", "O6": "1 V at 1.66 Å and 1 Cu at 1.89 Å (V–O–Cu 169°)", "O7 and O9": "1 H at 0.97 to 1.00 Å and 3 Cu at 1.91 to 1.99 Å", "O8": "1 H at 1.64 Å (bonded to another atom), 1 V at 1.71 Å and 1 Cu at 1.87 Å (V–O–Cu 140°)", "H1": "1 O at 1.00 Å, facing 1 O at 1.64 Å (O–H···O 163°)", "H2": "1 O at 0.97 Å, facing 1 O at 2.31 Å (O–H···O 147°)"}, "shortest_distances_of_other_pairs_Å": {"Cu–Cu": 2.94, "Cu–V": 3.05}, "lowest_mixture_of_other_formulas": [{"formula": "Cu2V2O7", "space_group": "C2/c", "share_of_atoms": 0.611, "formation_energy_eV_per_atom": -1.888, "structure_is_from": "the Materials Project"}, {"formula": "CuO", "space_group": "C2/c", "share_of_atoms": 0.222, "formation_energy_eV_per_atom": -0.771, "structure_is_from": "the Materials Project"}, {"formula": "H2O", "space_group": "Cmc2_1", "share_of_atoms": 0.167, "formation_energy_eV_per_atom": -1.045, "structure_is_from": "the Materials Project"}], "energy_above_that_mixture_meV_per_atom": -2}, "measured": ["Measured at an unlisted temperature: a = 6.053 Å, b = 8.560 Å and c = 14.963 Å (Zhang et al., Dalton Transactions, 2013; COD 7029544). The relaxed volume is 0.3% smaller. In the measured cell, the relaxed fractional coordinates put the farthest atom 0.33 Å from its measured place.", "Measured: volume 10.77 Å³/atom (293 K, diffraction)."], "structure": {"cell": {"a": 6.086, "b": 8.491, "c": 14.958}, "sites": [["Cu", "4a", 0.0363, 0.1171, 0.1398], ["Cu", "4a", 0.0461, 0.3787, 0.8658], ["Cu", "4a", 0.1723, 0.1669, 0.5721], ["Cu", "4a", 0.2237, 0.8987, 0.2857], ["V", "4a", 0.1971, 0.5632, 0.5802], ["V", "4a", 0.2205, 0.2795, 0.3457], ["O", "4a", 0.0158, 0.8943, 0.1787], ["O", "4a", 0.0504, 0.1486, 0.8808], ["O", "4a", 0.0395, 0.6043, 0.8325], ["O", "4a", 0.0771, 0.3399, 0.1216], ["O", "4a", 0.2003, 0.5734, 0.4689], ["O", "4a", 0.2156, 0.2108, 0.4497], ["O", "4a", 0.2094, 0.9383, 0.5625], ["O", "4a", 0.2086, 0.3719, 0.616], ["O", "4a", 0.2185, 0.6721, 0.2861], ["O", "4a", 0.2388, 0.1219, 0.2753], ["H", "4a", 0.234, 0.6363, 0.223], ["H", "4a", 0.277, 0.1021, 0.0018]], "relaxed_in": "r²SCAN", "before_relaxation": {"source": "a measured one from the Crystallography Open Database", "space_group": "P2_12_12_1", "cell": {"a": 6.053, "b": 8.56, "c": 14.963}, "sites": [["Cu", "4a", 0.0236, 0.1198, 0.14], ["Cu", "4a", 0.0307, 0.3779, 0.864], ["Cu", "4a", 0.2262, 0.1631, 0.5736], ["Cu", "4a", 0.2359, 0.8977, 0.2852], ["V", "4a", 0.216, 0.5621, 0.5801], ["V", "4a", 0.2278, 0.2778, 0.3448], ["O", "4a", 0.0205, 0.8914, 0.1751], ["O", "4a", 0.029, 0.1467, 0.8788], ["O", "4a", 0.0381, 0.6061, 0.8319], ["O", "4a", 0.0552, 0.3451, 0.1217], ["O", "4a", 0.217, 0.5766, 0.4694], ["O", "4a", 0.2187, 0.2081, 0.4475], ["O", "4a", 0.2242, 0.9362, 0.5625], ["O", "4a", 0.226, 0.3716, 0.6126], ["O", "4a", 0.2289, 0.6722, 0.2855], ["O", "4a", 0.2468, 0.1222, 0.2724], ["H", "4a", 0.24, 0.6284, 0.2347], ["H", "4a", 0.2418, 0.1084, 0.0137]]}}, "notes_on_the_results": {"notes": ["DFT reaches this structure both by itself and after a learned potential has taken the relaxation's first steps. No distortion of lower symmetry was looked for, except any that an order of spins or orbitals brings, so the crystal may be unstable against one.", "Through its 5 to 6 O, each Cu shares edges with 3 to 4 Cu, and corners with 0 to 2 Cu (Cu–O–Cu 100 to 104°) and 3 to 5 V. Through its 4 O, V1 shares corners with 7 Cu. Through its 4 O, V2 shares corners with 9 Cu.", "The relaxed crystal is itself among the listed phases, one from the Materials Project, and the Materials Project or the COD lists a sample in its space group.", "The band gap is direct, at Γ. The conduction bands are as low at the zone-boundary point k = (0, 0, 0.5), to within 0.01 eV. Here k is in the reciprocal axes of the conventional cell.", "Without a U, the gap in r²SCAN of a compound with moments on an open d shell can be several times too narrow."]}, "run_times": {"relaxation_and_ground_state": ["The learned potential PET-OMat, first guess at the structure, which DFT may not use (72 atoms): 22 s on 4 vCPUs (AMD EPYC).", "r²SCAN single point, 101 runs: from 24 s (72 atoms, 24 k-points, light settings) to 5.3 min (144 atoms, 12 k-points, spin-polarised, light settings) on 16 vCPUs, summing to 2.5 h.", "r²SCAN relaxation, 4 runs (72 atoms, spin-polarised, 8 steps): from 2.0 min (12 k-points) to 4.6 min (24 k-points) on 16 vCPUs (Intel Xeon), summing to 14 min.", "r²SCAN single point with band energies, 2 runs (72 atoms, 60 k-points, spin-polarised): 4.9 min (bands at 84 k-points) and 6.4 min (bands at 27 k-points) on 16 vCPUs (Intel Xeon).", "Together these used 46 vCPU-hours."]}}